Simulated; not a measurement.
{"formula": "CdAt2", "space_group": "R-3m", "property": "refractive index and optical absorption", "method": {"name": "r²SCAN with spin–orbit coupling, by independent particles, with the shift that would give HSE06's gap without the coupling, and without excitons, local fields or phonons", "program": "dft", "known_error": "In our tests it missed 15 measured gaps of compounds of Tl, Pb or Bi by 0.4 eV on average, mostly too low, and eight refractive indices were 4% too high."}, "notes": ["Each transition is smeared by 0.1 eV, which limits how well an onset is placed.", "Local fields would lower the index and the absorption most for light polarised perpendicular to its layers. In our tests on four layered semiconductors, that index less the one within the layers was 0.2 to 0.6 too high, so a large birefringence may be half the real one, and a small one many times too small or of the wrong sign.", "The remaining notes are on the crystal's structure and ground state.", "Nearly all the compounds of At from which the hull is built are copies of like elements' compounds, so a missing competing phase is likelier than usual.", "Spin–orbit coupling, left out unless a result names it, is strong in At. In our r²SCAN tests it raised four astatides' formation energies by 0.2 eV per At atom, lowered KAtF₄'s by as much, and narrowed the astatides' gaps by up to 0.9 eV.", "The gap in r²SCAN+rVV10 is typically 20 to 30% too narrow, by our tests.", "With spin–orbit coupling a gap in r²SCAN+rVV10 is usually too narrow, so it needn't be nearer the real one than the gap without."], "caution": "Some of these results are doubtful; see the notes after them.", "values": {"refractive_index_at_long_wavelengths": 2.58, "electronic_permittivity": 6.68, "refractive_index_at_589_nm": 2.87, "refractive_index_at_589_nm_by_polarisation": {"across c": 2.91, "along c": 2.8}, "birefringence_at_long_wavelengths": 0.07, "birefringence_at_589_nm": 0.114, "abbe_number": null, "onset_of_direct_absorption_at_1_per_μm_eV": 1.59, "onset_above_band_gap_eV": 0.26, "onset_of_direct_absorption_at_10_per_μm_eV": 2.68, "direct_absorption_at_589_nm_per_μm": 4.9, "efficiency_of_an_ideal_solar_cell_0.5_μm_thick_by_direct_absorption_percent": 24.2}, "structure": {"cell": {"a": 4.351, "c": 21.255}, "sites": [["Cd", "3a", 0, 0, 0], ["At", "6c", 0, 0, 0.2492]], "relaxed_in": "r²SCAN+rVV10", "starting_structure": "a guess, made by putting other elements into another crystal's structure, with its cell estimated from like compounds, by learned potentials and a fit to DFT's volumes"}, "ground_state": {"method": "r²SCAN+rVV10", "program": "dft", "energy_above_hull_meV_per_atom": 0, "magnetic_order": "none"}, "notes_on_the_results": {"notes": ["Every transition is moved up by 0.30 eV, which without the coupling would make the least direct gap 2.34 eV, as in HSE06. The coupling narrows r²SCAN's least direct gap by 0.79 eV, to 1.25 eV, which the shift makes 1.54 eV. It narrows r²SCAN's band gap by 0.79 eV, and the same change turns the 2.12 eV in HSE06 into 1.33 eV.", "The polarisations' onsets lie close together: their spread, from where one reaches 1 per μm to where all do, is 0.03 eV.", "Up to 9 eV, the mean ε₂, smoothed by 0.1 eV, has peaks of 7.8 at 3.6 eV, 7.5 at 5.5 eV and 6.2 at 7.0 eV.", "Light of 589 nm lies above the direct gap, so the index there is the real part of a complex one, which we haven't tested and which can change fast with the wavelength. The mean index rises by 0.0920 from 656 to 486 nm, for an Abbe number of 20.4, which doesn't count, since the crystal absorbs at or near those wavelengths.", "Sunlight (AM1.5G) offers 35.2 mA/cm² above the band gap of 1.33 eV, of which a film 500 nm thick on a mirror, with no reflection at its front, absorbs 25.7 by direct transitions. With only the radiative loss of a perfect absorber with that gap, a film's efficiency would be 24.2%.", "Without the coupling, by the same functional and shift, absorption would reach 1 per μm at 2.39 eV, which is 0.27 eV above its band gap of 2.12 eV; the index at 589 nm would be 2.69; a film's efficiency would be 12.7%.", "HSE06's own gap with the coupling is 1.22 eV, where this spectrum takes 1.33."]}, "run_times": {"this_property": ["r²SCAN single point, 2 runs (3 atoms): 4 s (108 k-points) and 7 s (392 k-points) on 4 vCPUs.", "r²SCAN single point with band energies, 3 runs (3 atoms, 108 k-points): from 5 s (bands at 34 k-points) to 7 s (bands at 69 k-points) on 4 vCPUs (Intel Xeon), summing to 17 s.", "HSE06 single point with band energies (3 atoms, 108 k-points, bands at 3 k-points): 21 s on 16 vCPUs (AMD EPYC).", "r²SCAN+SOC single point with band energies (3 atoms, 108 k-points, with a search for the band edges over many further k-points): 30 s on 16 vCPUs (Intel Xeon).", "r²SCAN+SOC single point with independent-particle optics (3 atoms, 196 k-points, 24,500-point k-mesh for the optics, 42 empty bands): 14 min on 32 vCPUs (Intel Xeon).", "r²SCAN single point with independent-particle optics (3 atoms, 196 k-points, 24,500-point k-mesh for the optics, 21 empty bands): 1.9 min on 16 vCPUs (AMD EPYC).", "r²SCAN single point with independent-particle optics (3 atoms, 196 k-points, 21 empty bands, k·p interpolation between the k-points): 2.8 min on 4 vCPUs (AMD EPYC).", "Together these used 8.5 vCPU-hours."]}}